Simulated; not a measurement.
{"formula": "RhAsP", "space_group": "P2_1/c", "property": "electronic permittivity and Born charges", "method": {"name": "HSE06 perturbation theory, with the ions held, on the structure from r²SCAN", "program": "dft", "known_error": "In our tests of HSE06 on 19 crystals without moments, the electronic permittivity was typically 2% from the measured one, and at worst 35% too low."}, "notes": ["The structure's stability wasn't tested in HSE06."], "caution": "Some of these results are doubtful; see the notes after them.", "structure": {"cell": {"a": 5.943, "b": 5.95, "c": 5.999, "beta": 112.81}, "sites": [["Rh", "4e", 0.2179, 0.0088, 0.208], ["As", "4e", 0.3407, 0.6222, 0.1376], ["P", "4e", 0.1587, 0.1281, 0.8199]], "relaxed_in": "r²SCAN", "starting_structure": "a calculated one, made by putting other elements into a structure from the Materials Project or the Crystallography Open Database and relaxing it with the learned potential PET-OMat"}, "values": {"electronic_permittivity": null, "refractive_index": null, "principal_refractive_indices": null, "birefringence": null, "reflectance_below_the_gap": null, "electronic_polarisability_Å3_per_formula_unit": null, "electronic_permittivity_tensor": null, "born_charges_e": null}, "ground_state": {"method": "r²SCAN", "program": "dft", "energy_above_hull_meV_per_atom": 0, "magnetic_order": "none"}, "notes_on_the_results": {"notes": ["Those differ slightly, which adds to the error of any difference between the runs, and can by itself fail a check.", "The numbers that follow are only as calculated, and are too unsure to count as results. The response to a field didn't converge with the k-points of our usual mesh, and no finer one was run.", "Electronic permittivity ε∞, with the ions held: 18.04 along b, and from 16.87 to 18.63 in the plane of a and c, with a mean of 17.85. Well below the gap and above the vibrations, the mean gives a refractive index of 4.224, and the birefringence is 0.209.", "Born charges in e, as means over directions: Rh −4.69 (principal values −5.54, −4.98 and −3.56), As +2.10 (principal values +1.52, +2.21 and +2.57), P +2.59 (principal values +1.86, +2.76 and +3.15).", "Where the gap without exact exchange is narrow or closed, as it is here, HSE06's electronic permittivity can be far off.", "The remaining notes are on the crystal's structure and ground state.", "At its size, the gap in r²SCAN is typically 20 to 40% too narrow, by our tests, and can be under half the real one."]}, "run_times": {"this_property": ["HSE06 single point (12 atoms, 48 k-points): 30 s on 16 vCPUs (Intel Xeon).", "HSE06 DFPT permittivity and Born charges with their ground state (12 atoms, 48 k-points): 22 min on 16 vCPUs (Intel Xeon).", "r²SCAN DFPT permittivity and Born charges with their ground state (12 atoms, 48 k-points): 87 s on 16 vCPUs (AMD EPYC).", "r²SCAN DFPT permittivity and Born charges with their ground state (12 atoms, 192 k-points, 810-point k-mesh for the density and further k-points of its own for the field's response): 2.0 min on 16 vCPUs (AMD EPYC).", "Together these used 6.8 vCPU-hours."]}}